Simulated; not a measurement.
{"subject": "A step of wet etching: the Si–H bond of Si(SiH₃)₃–H, attacked in water by peracetic acid with HF, as an oxidant, with 3 further water molecules", "context": "The cluster is a free molecule that stands for one site of silicon, with no lattice to hold it. The etchant is met in mixtures of HF, H₂O₂ and acetic acid. Clusters and etchants are crossed systematically, so this needn't be a workable etch, and one step's rate isn't a film's etch rate.", "cluster_smiles": "[SiH3][Si:1]([SiH3])([SiH3])[H:2]", "etchant_smiles": "[OH:3][O:4]C(C)=O.F", "numbered_atoms": "1 is the centre, 2 leaves it, and 3 or an atom like it attacks, and parts from 4. Protons on N, O, S and halogens are free to move, so the names are of the starting forms.", "total_charge": 0, "method": {"search": "A learned potential (OrbMol-v2), with a correction for the solvent that we fitted to DFT, searched at random for the complexes, intermediates and saddles, with protons passing directly or by way of the other molecules. It kept only paths on which the named etchant breaks the named bond, though a water may bind the centre too, and which leave the cluster's other bonds whole. So an attack by another of the molecules, on another bond or on a capping group may be faster. Most of that search ran on a quicker network that we taught to copy the potential, which then refined the lowest. A further search sought only a 1,2-shift, in which the oxidant's O binds one end of the bond, and the other end moves on to it as the oxidant splits. All structures are closed shells, so no path by way of radicals, or of the solid's own electrons and holes, was searched.", "structures_and_vibrations": "B3LYP-D4 in PySCF, in a C-PCM continuum of water with SMD's radii (but at least 2 Å for metals), then converged the lowest candidates, followed each saddle downhill to both its ends by relaxations in short steps, and gave the vibrations, by differences of its forces. Its basis is def2-SVP on H to F, and def2-TZVP on heavier atoms without the main groups' f functions, with diffuse functions on N, chalcogens and halogens. Every structure, vibration and energy here is from DFT or beyond. ", "energies": "Final energies are single points by PySCF, in the def2-TZVPD basis with density fitting, in SMD's continuum of water at 25 °C, with SMD18's radii for Br and I and at least 2 Å for each metal. Elements past Kr have def2's scalar-relativistic core potentials, and there is no other relativity, no spin–orbit coupling and no counterpoise correction. The second continuum is C-PCM, with 1.2 times the van der Waals radii (1.32 Å for H, and at least 2.4 Å for metals) and no surface tensions. The values in a vacuum are on the same structures. There most ions with two or more negative charges don't bind their last electrons, which only the basis holds in. CCSD(T) is a composite estimate of its basis limit in a vacuum, with ωB97M-V's solvation energy added: Hartree–Fock in quadruple zeta, MP2's correlation extrapolated from triple and quadruple zeta (both by PySCF), and Psi4's DLPNO-CCSD(T) less its local MP2 in triple zeta, with its normal cut-offs, but for a tight one on pairs and looser ones on triples. The bases are jun-cc-pV(n+d)Z for H, B to F and Al to Cl, cc-pwCVnZ for the d block, and aug-cc-pwCVnZ less its highest diffuse shell for the heavier p block, with core potentials from Cu on. The d block's outer cores and the heavier p block's d shells are correlated, and other cores are frozen. On 14 small reactions of ours, the local approximation was 0.014 eV (0.6% of their mean size) from canonical CCSD(T) on average, and at most 0.04 eV (3%), and bound every complex a little too weakly.", "charges_and_bond_orders": "Charges, Wiberg's bond orders (both in intrinsic atomic orbitals) and frontier levels are ωB97M-V's in SMD. Atoms are numbered by their lines in that point's own structure, and angles are in degrees.", "free_energies": "A free energy adds to each method's energy the zero-point and thermal terms of a rigid rotor and harmonic oscillator, with Grimme's free-rotor entropy for soft modes, at 1 mol/L. Each state is the lowest arrangement that was found for it, with no symmetry number or entropy of conformers, so values are for one bond. Changes of conformer and of hydrogen bonds, the moves of protons away from an intermediate's centre or within the reactants' and products' complexes, and a metal's uptake of water are all taken to be fast.", "barriers_and_rates": "The barrier is the largest rise in free energy along the path, from the separate reactants, their complex, or any intermediate that is reached before that rise's top. B3LYP-D4, with estimated thermal terms, judges which minima off the path are so reached. But where such a minimum seemed deep enough to raise the barrier, and its way in lay within about 30 kJ/mol of that top, ωB97M-V at 25 °C settles it for all methods. Every method's barrier is along the path that is lowest by ωB97M-V, which needn't be its own lowest. Rates are Eyring's, with no tunnelling or recrossing. The continuum is that of pure water at 25 °C at every temperature, which is a rough stand-in for a hot or concentrated bath, and its own entropy is counted in the energy. Bringing molecules together costs a gas's entropy here, so a barrier from the separate reactants probably grows too fast with temperature, by roughly 15 kJ/mol in 100 K, and these rates give no reliable activation energy."}, "known_errors": "These calculations missed their check against measurements, in every method. On 31 measured rates of molecules in water, ωB97M-V's barriers are 13 kJ/mol (17%) off on average, which is over a hundredfold in rate. It orders 49 of 53 clearly different pairs of molecules' rates rightly, but its differences are about as far off as the measured ones are large. Against 19 etch rates of Si, Ge and their compounds, each taken as one site's barrier, it's 27 kJ/mol (30%) off, and orders only 16 of 21 clear pairs rightly, so it doesn't predict selectivities. Its 22 activation energies are 30 kJ/mol (51%) too low on average. No molecule tested an oxidation, fluoride's attack on Si, or any bond of Si or Ge but Si–O, and nothing tested HfO₂, ZrO₂, a low-k film or any III–V compound but AlN. For Si–Si and Si–H bonds, ωB97M-V's barriers are 4 kJ/mol (5%) off on average against five etch rates of silicon, in baths with no oxidant. In our oxidations by peroxides, ωB97M-V is on average 14 kJ/mol (about 12% of the barrier) above CCSD(T) at 100 highest saddles whose O–O is over 1.7 Å, by up to 49, but on average level with it at 292 shorter ones. So a barrier with a long O–O is probably too high, and its choice between two mechanisms with unlike O–O lengths is unreliable. The products' complex is the lowest oxidised form that was found, which may lie further steps beyond the last saddle. In our own tests, three new searches in place of the one, with an earlier and less thorough way of following them up, moved 102 barriers by 4 kJ/mol (6%) on average, 13 of them by over 10, and by at most 26. Converging and vibrating the structures again in a triple-zeta basis on every atom moved 21 smaller cases' barriers by 1.2 kJ/mol (1.4%) on average, and by at most 4. The forces leave out the grid's response. Adding it, on a finer grid, moved 34 structures' free energies by 0.3 kJ/mol on average (0.4% of a typical barrier), and by at most 3.", "separate_reactants": {"about": "The zero of every level is the cluster alone at 1 mol/L, and the etchant together with its waters at 1 mol/L, each in the continuum. That leaves out the coming together of C₂H₄O₃ and HF from a dilute bath, whose free energy is +7 kJ/mol by ωB97M-V at 1 mol/L, from three waters round each.", "cluster": {"centre": "Si2", "centre's_charge": -0.0, "centre's_neighbours": [{"atoms": "Si2–H8", "group": "H, which leaves", "length_ang": 1.491, "bond_order": 0.96, "charge": -0.09}, {"atoms": "Si2–Si1", "group": "SiH₃", "length_ang": 2.346, "bond_order": 1.0, "charge": 0.41, "angle_from_the_leaving_atom": 109}, {"atoms": "Si2–Si3", "group": "SiH₃", "length_ang": 2.346, "bond_order": 1.0, "charge": 0.41, "angle_from_the_leaving_atom": 109}, {"atoms": "Si2–Si4", "group": "SiH₃", "length_ang": 2.346, "bond_order": 1.0, "charge": 0.41, "angle_from_the_leaving_atom": 109}], "highest_filled_eV": -9.767, "lowest_empty_eV": 1.078}, "etchant_with_its_waters": {"molecules": "C₂H₄O₃ + HF + 3 H₂O", "highest_filled_eV": -11.069}}, "mechanism": "oxidation in one step", "lowest_path_found": [{"point": "the reactants' complex", "molecules": "C₂H₄O₃ + Si₄H₁₀ + HF + 3 H₂O", "free_energy_at_25_C_kJ_per_mol": {"ωB97M-V": 21.1, "PBE0-D3(BJ)": 20.5, "r²SCAN-D4": 23.2, "LC-ωPBE-D3(BJ)": 17.7, "ωB97M-V in C-PCM": 28.1}, "energy_without_thermal_terms_by_ωB97M-V_kJ_per_mol": -28.8, "centre": "Si2", "centre's_charge": -0.01, "centre's_neighbours": [{"atoms": "Si2–H5", "group": "H, which leaves", "length_ang": 1.482, "bond_order": 0.96, "charge": -0.09}, {"atoms": "Si2–Si1", "group": "SiH₃", "length_ang": 2.346, "bond_order": 1.0, "charge": 0.41, "angle_from_the_leaving_atom": 109}, {"atoms": "Si2–Si3", "group": "SiH₃", "length_ang": 2.346, "bond_order": 1.0, "charge": 0.41, "angle_from_the_leaving_atom": 110}, {"atoms": "Si2–Si4", "group": "SiH₃", "length_ang": 2.345, "bond_order": 1.0, "charge": 0.41, "angle_from_the_leaving_atom": 109}]}, {"point": "saddle 1", "what": "Between the two ends of its descents, Si2–O6 forms, H5–O6 forms, Si2–H5 breaks, O6–O7 breaks, H24 moves from O6 to O12, H28 moves from F11 to O13, H29 moves from O12 to F11 and H31 moves from O13 to O10.", "unstable_mode_per_cm": "806i", "that_mode_mostly_changes": ["H5–O6", "Si2–H5"], "free_energy_at_25_C_kJ_per_mol": {"ωB97M-V": 140.5, "PBE0-D3(BJ)": 107.1, "r²SCAN-D4": 74.8, "LC-ωPBE-D3(BJ)": 157.0, "ωB97M-V in C-PCM": 147.6}, "energy_without_thermal_terms_by_ωB97M-V_kJ_per_mol": 98.3, "centre": "Si2", "centre's_charge": 0.04, "centre's_neighbours": [{"atoms": "Si2–H5", "group": "H, which leaves", "length_ang": 1.597, "bond_order": 0.62, "charge": 0.02}, {"atoms": "Si2–Si1", "group": "SiH₃", "length_ang": 2.346, "bond_order": 0.99, "charge": 0.43, "angle_from_the_leaving_atom": 106}, {"atoms": "Si2–Si3", "group": "SiH₃", "length_ang": 2.349, "bond_order": 0.98, "charge": 0.44, "angle_from_the_leaving_atom": 103}, {"atoms": "Si2–Si4", "group": "SiH₃", "length_ang": 2.348, "bond_order": 0.99, "charge": 0.43, "angle_from_the_leaving_atom": 108}, {"atoms": "Si2–O6", "group": "OH(O)", "length_ang": 2.846, "bond_order": 0.12, "charge": -0.43, "hydrogen_bonds_accepted": 0, "angle_from_the_leaving_atom": 15}], "other_changing_bonds": [{"atoms": "H5–O6", "length_ang": 1.368, "bond_order": 0.3}, {"atoms": "O6–O7", "length_ang": 1.765, "bond_order": 0.59}, {"atoms": "F11–H28", "length_ang": 1.066, "bond_order": 0.48}, {"atoms": "O13–H28", "length_ang": 1.303, "bond_order": 0.34}]}, {"point": "the products' complex", "molecules": "Si₄H₁₀O + C₂H₄O₂ + HF + 3 H₂O", "free_energy_at_25_C_kJ_per_mol": {"ωB97M-V": -376.5, "PBE0-D3(BJ)": -378.6, "r²SCAN-D4": -371.4, "LC-ωPBE-D3(BJ)": -383.2, "ωB97M-V in C-PCM": -374.8}, "energy_without_thermal_terms_by_ωB97M-V_kJ_per_mol": -434.4, "centre": "Si2", "centre's_charge": 0.47, "centre's_neighbours": [{"atoms": "Si2–H5", "group": "H(O), which leaves", "length_ang": 2.88, "bond_order": 0, "charge": 0.39}, {"atoms": "Si2–Si1", "group": "SiH₃", "length_ang": 2.353, "bond_order": 0.96, "charge": 0.37}, {"atoms": "Si2–Si3", "group": "SiH₃", "length_ang": 2.353, "bond_order": 0.96, "charge": 0.38}, {"atoms": "Si2–Si4", "group": "SiH₃", "length_ang": 2.348, "bond_order": 0.98, "charge": 0.39}, {"atoms": "Si2–O6", "group": "OH", "length_ang": 1.693, "bond_order": 0.71, "charge": -0.85, "hydrogen_bonds_accepted": 1}]}], "barrier": {"at_25_C_kJ_per_mol": {"ωB97M-V": 140.5, "PBE0-D3(BJ)": 107.1, "r²SCAN-D4": 74.8, "LC-ωPBE-D3(BJ)": 157.0, "ωB97M-V in C-PCM": 147.6}, "range_over_the_methods_kJ_per_mol": 82.2, "that_range_as_percent_of_ωB97M-V's_barrier": 58, "by_ωB97M-V_it_runs": "from the separate reactants to saddle 1", "its_parts_by_ωB97M-V_kJ_per_mol": {"energy_in_a_vacuum": 114.4, "the_continuum": -16.1, "zero_point_energy": -7.5, "thermal_enthalpy": 3.9, "minus_T_times_entropy": 45.8}, "the_same_rise_by_the_structures'_B3LYP-D4_kJ_per_mol": 100.4}, "rates": [{"celsius": 25, "barrier_by_ωB97M-V_kJ_per_mol": 140.5, "log10_of_the_rate_per_second_with_1_mol_per_L_of_etchant_with_its_parts_together": {"ωB97M-V": -11.8, "PBE0-D3(BJ)": -6.0, "r²SCAN-D4": -0.3, "LC-ωPBE-D3(BJ)": -14.7, "ωB97M-V in C-PCM": -13.1}}, {"celsius": 80, "barrier_by_ωB97M-V_kJ_per_mol": 149.9, "log10_of_the_rate_per_second_with_1_mol_per_L_of_etchant_with_its_parts_together": {"ωB97M-V": -9.3, "PBE0-D3(BJ)": -4.4, "r²SCAN-D4": 0.4, "LC-ωPBE-D3(BJ)": -11.7, "ωB97M-V in C-PCM": -10.3}}], "net_reaction": {"about": "That bond's reaction with the neutral reagent, between separate molecules in the continuum with no explicit water, each at 1 mol/L but for water, which is pure. The path's own products may differ from these, as by taking up water. Against eight measured equilibria, ωB97M-V's net reactions are 28 kJ/mol (109%) too favourable for the four in which HF replaces a borate's OH, and 6 (47%) off on average for the rest.", "smiles": "CC(=O)OO + [SiH3][SiH]([SiH3])[SiH3] >> CC(=O)O + O[Si]([SiH3])([SiH3])[SiH3]", "free_energy_at_25_C_kJ_per_mol": {"ωB97M-V": -395.1, "PBE0-D3(BJ)": -386.7, "r²SCAN-D4": -381.6, "LC-ωPBE-D3(BJ)": -396.7, "CCSD(T)": -402.4, "ωB97M-V in C-PCM": -390.6}, "energy_without_thermal_terms_by_ωB97M-V_kJ_per_mol": -402.5}, "other_saddles_or_held_points": {"about": "These are the structures' own B3LYP-D4 energies, with no thermal terms, above the reactants' complex. None is on the paths above.", "list": [{"between": ["the reactants' complex", "the products' complex"], "is_a_saddle": true, "energy_kJ_per_mol": 101.4, "changing_bonds_ang": ["Si–H 1.55", "Si–O 1.89", "H–O 1.77", "O–O 1.67", "O–H 1.56", "O–H 1.42", "F–H 1.01", "O–H 1.02"]}]}, "starts_in_the_search": 9317, "doubts": ["Some of these results are doubtful; see the notes after them."], "series": ["Si–H, with H or SiH₃ on the centre, in which what changes is the number of SiH₃ groups on the centre", "Si–H, with OH or SiH₃ on the centre, in which what changes is the number of SiH₃ groups on the centre", "Si–H, with F or SiH₃ on the centre, in which what changes is the number of SiH₃ groups on the centre", "Si–H, with SiH₃ or GeH₃ on the centre, in which what changes is the number of GeH₃ groups on the centre", "M–H with three M′H₃ groups, in which what changes is the elements M and M′", "Si–H, with SiH₃ or OSiH₃ on the centre, in which what changes is the number of OSiH₃ groups on the centre", "Si(SiH₃)₃–H with each etchant"], "structures_ang": {"the separate cluster": ["Si -0.854 -2.035 -0.219", "Si -0.554 0.232 0.304", "Si -0.176 1.452 -1.663", "Si 1.281 0.477 1.745", "H 0.366 -2.557 -0.890", "H -1.093 -2.835 1.012", "H -2.010 -2.222 -1.136", "H -1.780 0.748 0.977", "H 1.048 0.942 -2.337", "H 0.017 2.896 -1.365", "H -1.322 1.314 -2.602", "H 1.491 1.907 2.096", "H 1.077 -0.292 3.001", "H 2.510 -0.028 1.078"], "the reactants' complex": ["Si -0.712 -1.127 -2.557", "Si -0.290 -1.389 -0.265", "Si 1.136 -3.220 0.074", "Si -2.285 -1.738 0.919", "H 0.358 -0.156 0.241", "O 0.114 2.522 1.302", "O -1.267 2.324 0.983", "C -1.495 2.300 -0.345", "C -2.959 2.175 -0.633", "O -0.616 2.379 -1.180", "F 2.828 -0.628 2.038", "O 3.446 0.024 -0.188", "O 2.161 2.161 -1.094", "O 0.561 0.554 2.965", "H -1.828 -0.177 -2.800", "H -1.079 -2.438 -3.158", "H 0.500 -0.619 -3.252", "H 1.330 -3.493 1.522", "H 0.546 -4.432 -0.554", "H 2.468 -2.978 -0.545", "H -2.963 -2.963 0.418", "H -2.005 -1.920 2.368", "H -3.215 -0.591 0.760", "H 3.296 -0.706 -0.810", "H -3.554 2.070 0.282", "H -3.276 3.073 -1.186", "H -3.106 1.302 -1.284", "H 1.382 0.102 2.667", "H 3.074 -0.350 1.074", "H 2.914 0.799 -0.535", "H 2.327 2.283 -2.041", "H 1.184 2.220 -0.997", "H 0.273 1.761 1.953", "H 0.753 0.874 3.860"], "saddle 1": ["Si 1.689 3.077 -0.931", "Si -0.284 1.807 -0.974", "Si -2.124 3.014 -0.152", "Si -0.637 0.756 -3.043", "H -0.083 0.661 0.121", "O 0.751 0.077 1.034", "O 1.689 -0.766 2.269", "C 1.052 -1.784 2.767", "C 1.783 -2.419 3.932", "O -0.036 -2.215 2.376", "F 0.336 -2.494 -1.827", "O 2.284 -0.937 -0.844", "O -1.215 -2.481 -0.036", "O -3.363 -0.879 -0.373", "H 1.566 4.215 -1.878", "H 2.841 2.230 -1.336", "H 1.923 3.605 0.437", "H -1.797 3.566 1.187", "H -2.414 4.134 -1.086", "H -3.321 2.143 -0.046", "H -1.024 1.812 -4.016", "H 0.608 0.101 -3.511", "H -1.735 -0.238 -2.949", "H 1.377 -0.273 0.312", "H 1.192 -2.225 4.842", "H 2.794 -2.016 4.063", "H 1.822 -3.506 3.771", "H -0.370 -2.469 -1.028", "H 1.640 -1.513 -1.317", "H 2.603 -0.304 -1.505", "H -0.767 -2.255 0.819", "H -1.965 -1.840 -0.156", "H -3.459 -0.184 0.298", "H -3.354 -0.399 -1.217"], "the products' complex": ["Si -1.465 -1.359 2.791", "Si 0.444 -0.268 1.949", "Si 2.390 -1.440 2.563", "Si 0.529 1.957 2.691", "H -0.915 0.659 -0.415", "O 0.351 -0.191 0.260", "O -1.591 0.326 -2.676", "C -2.180 1.021 -1.851", "C -3.464 1.741 -2.134", "O -1.736 1.200 -0.619", "F 1.706 -2.057 -3.284", "O 2.227 1.274 -1.152", "O 1.060 0.228 -3.330", "O 0.474 -2.535 -0.920", "H -1.563 -2.733 2.232", "H -1.379 -1.451 4.273", "H -2.699 -0.613 2.429", "H 2.479 -1.524 4.044", "H 3.603 -0.753 2.045", "H 2.356 -2.820 2.007", "H 0.632 1.971 4.173", "H 1.712 2.653 2.118", "H -0.698 2.692 2.286", "H 0.403 -1.076 -0.221", "H -3.763 1.600 -3.179", "H -4.250 1.359 -1.463", "H -3.340 2.813 -1.916", "H 1.427 -1.030 -3.321", "H 1.590 0.811 -0.561", "H 2.056 2.219 -1.018", "H 1.542 0.687 -2.586", "H 0.108 0.256 -3.065", "H 0.987 -3.156 -0.379", "H 0.964 -2.462 -1.771"]}, "notes_on_the_results": {"doubts": ["The structures' own method gives a barrier 40 kJ/mol lower, so ωB97M-V's own saddle may lie elsewhere."]}, "run_times": ["search by a learned potential (OrbMol-v2) plus a model of solvation, 2 runs (34 atoms): 805 to 1,013 s each on 32 vCPUs (AMD EPYC, Intel Xeon).", "convergence of saddles, with the descents to their ends, by B3LYP-D4 in C-PCM water, in PySCF, 2 runs (34 atoms): 1,454 to 2,635 s each on 16 vCPUs (AMD EPYC, Intel Xeon).", "relaxation of the lowest candidates by B3LYP-D4 in C-PCM water, in PySCF, 3 runs (34 atoms): 383 to 791 s each on 16 vCPUs (AMD EPYC, Intel Xeon).", "vibrations by B3LYP-D4 in C-PCM water, in PySCF, 5 runs (34 atoms): 822 to 2,219 s each on 32 vCPUs (AMD EPYC, Intel Xeon).", "def2-TZVPD single points in PySCF, in four functionals in SMD water, and in ωB97M-V also in C-PCM and a vacuum, 5 runs (34 atoms): 835 to 1,387 s each on 8 vCPUs (AMD EPYC, Intel Xeon).", "search by a learned potential (OrbMol-v2) plus a model of solvation, 4 runs (14 to 20 atoms): 21 to 1,059 s each on 16 vCPUs (AMD EPYC).", "relaxation of the lowest candidates by B3LYP-D4 in C-PCM water, in PySCF, 6 runs (8 to 20 atoms): 30 to 468 s each on 4 vCPUs (AMD EPYC).", "vibrations by B3LYP-D4 in C-PCM water, in PySCF, 4 runs (14 to 20 atoms): 98 to 301 s each on 16 vCPUs (AMD EPYC).", "def2-TZVPD single points in PySCF, in four functionals in SMD water, and in ωB97M-V also in C-PCM and a vacuum, 6 runs (8 to 20 atoms): 44 to 441 s each on 4 vCPUs (AMD EPYC).", "search by a learned potential (OrbMol-v2) plus a model of solvation, 2 runs (8 to 9 atoms): 22 to 279 s each on 4 vCPUs (AMD EPYC).", "vibrations by B3LYP-D4 in C-PCM water, in PySCF, 2 runs (8 to 9 atoms): 50 to 58 s each on 4 vCPUs (AMD EPYC)."]}